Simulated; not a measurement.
{"formula": "Ti3TaRh4", "space_group": "Pmma", "property": "plasma frequency and Fermi velocity", "method": {"name": "r²SCAN", "program": "The DFT code and BoltzTraP2 26.3.1", "known_error": "In our tests on 28 metals, its plasma frequencies missed the measured ones by 13% in the median and were mostly too high, most of all in the magnets Fe and FeSn, at 1.7 and 2.6 times the measured."}, "notes": ["BoltzTraP2 interpolated the bands from 6996 irreducible k-points. The sums over the Fermi surface are at 300 K, without spin–orbit coupling. The plasma frequency is Drude's, unscreened. All electrons are taken to have one mean free path λ, which isn't calculated. Correlations that make electrons heavier are left out."], "values": {"plasma_frequency_eV": 3.96, "rms_fermi_velocity_1e5_m_per_s": 3.4, "resistivity_times_mean_free_path_1e-16_ohm_m2": 11.5, "lowest_plasma_frequency_eV": 3.55, "highest_plasma_frequency_eV": 4.55, "resistivity_times_mean_free_path_along_best_axis_1e-16_ohm_m2": 9.02, "resistivity_times_mean_free_path_along_worst_axis_1e-16_ohm_m2": 13.3}, "structure": {"cell": {"a": 8.894, "b": 5.792, "c": 4.675}, "sites": [["Ti", "2a", 0, 0, 0], ["Ti", "2e", 0.25, 0, 0.4312], ["Ti", "2f", 0.25, 0.5, 0.4373], ["Ta", "2b", 0, 0.5, 0], ["Rh", "4h", 0, 0.2491, 0.5], ["Rh", "4k", 0.25, 0.248, 0.9086]], "relaxed_in": "r²SCAN", "starting_structure": "a calculated one from the Alexandria database"}, "ground_state": {"method": "r²SCAN", "program": "dft", "energy_above_hull_meV_per_atom": 61, "magnetic_order": "none"}, "notes_on_the_results": {"notes": ["The plasma frequency is 4.55 eV along b, 3.70 along c and 3.55 along a, with a root mean square of 3.96. On their own k-mesh, these sums have 0.78 states per eV and atom at the Fermi level.", "The resistivity times λ is 9.02 × 10⁻¹⁶ Ω m² along b, 13.3 along c and 13.3 along a, with a harmonic mean of 11.5."]}, "run_times": {"this_property": ["r²SCAN single point with band energies, 25 runs (16 atoms, 180 k-points): from 8 s (bands at 69 k-points) to 90 s (bands at 636 k-points) on 16 vCPUs, summing to 14 min.", "BoltzTraP2, band interpolation and Boltzmann transport, 5 runs (16 atoms): from 3 s (14 bands, 69 irreducible k-points) to 56 s (15 bands, 2,592 irreducible k-points) on 4 vCPUs (AMD EPYC), summing to 76 s.", "BoltzTraP2, band interpolation and Boltzmann transport (16 atoms, 15 bands, 6,996 irreducible k-points): 2.7 min on 32 vCPUs (Intel Xeon).", "Together these used 5.2 vCPU-hours."]}}